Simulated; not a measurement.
{"series": "elimination from an adsorbed fragment, as the site's atoms change (reaction: Si₂H₅* → SiH* + SiH₄(g); crystal: Si; face: (110); cover of the other sites: H; site: two bonded surface atoms)", "what_changes": "the site's atoms", "about": "These values are gathered from the members' own records, and the series may have further members that aren't given here. A pair of members is compared in the methods that have both. The methods disagree on it if two put it in opposite orders, each by more than any stated margin, and it's otherwise too close to tell if one is within that margin. Signs are counted likewise. A percentage is null where the mean size is within the margin. Agreement between methods doesn't show that they're right.", "quantities": [{"quantity": "the largest rise on the whole way from the reactants to the products, any desorption included, in eV", "methods_and_checks": ["Plane-wave PAW DFT on slabs in the DFT code, with no zero-point terms. A learned potential proposed the structures, r²SCAN+rVV10 converged them, and any other method is a single point on those. This sort of step hasn't been checked against measurements. Where 17 of our saddles' energies from the gas were set against experiments, mostly for small molecules on silicon and metals, r²SCAN+rVV10 was off by 0.38 eV on average (70% of their mean size), and too low in 16. On the same structures the error was 0.30 eV (55%) in rev-vdW-DF2, 0.28 eV (51%) in RPBE. RPBE has no dispersion term, so can put a state that dispersion binds, as it does a large adsorbed molecule, far too high. The methods' agreement is therefore also counted without it. A value “on a cluster” is a hybrid's on the slab, corrected to the named method on a cluster that is cut from it, and so isn't independent of that hybrid's."], "members": [{"member": "at two bonded surface atoms (Ge–Si₂H₅ and Ge–H)", "note": "No saddle was found.", "r²SCAN+rVV10": 2.07, "CCSD(T) on a cluster": 2.2, "HSE06-D3(BJ)": 2.12, "rev-vdW-DF2": 1.81, "RPBE": 1.59, "ωB97M-V": 2.13}, {"member": "at two bonded surface atoms (Si–Si₂H₅ and Si–H)", "note": "No saddle was found.", "r²SCAN+rVV10": 2.15, "CCSD(T) on a cluster": 2.28, "HSE06-D3(BJ)": 2.21, "rev-vdW-DF2": 1.92, "RPBE": 1.69, "ωB97M-V": 2.22}], "agreement": {"margin": 0.03, "all methods but CCSD(T) on a cluster and RPBE": {"on_each_member's_sign": {"agree": 2, "disagree": 0}, "on_each_pair's_order": {"agree": 1, "disagree": 0}}, "all methods": {"on_each_member's_sign": {"agree": 2, "disagree": 0}, "on_each_pair's_order": {"agree": 1, "disagree": 0}}, "HSE06-D3(BJ) against r²SCAN+rVV10": {"on_each_member's_sign": {"agree": 2, "disagree": 0}, "on_each_pair's_order": {"agree": 1, "disagree": 0}, "mean_difference": 0.055, "mean_absolute_difference_as_percent_of_the_mean_size": 2.6, "mean_absolute_difference_in_changes_between_members_as_percent_of_their_mean_size": 12.5}, "rev-vdW-DF2 against r²SCAN+rVV10": {"on_each_member's_sign": {"agree": 2, "disagree": 0}, "on_each_pair's_order": {"agree": 1, "disagree": 0}, "mean_difference": -0.245, "mean_absolute_difference_as_percent_of_the_mean_size": 11.6, "mean_absolute_difference_in_changes_between_members_as_percent_of_their_mean_size": 37.5}, "ωB97M-V against r²SCAN+rVV10": {"on_each_member's_sign": {"agree": 2, "disagree": 0}, "on_each_pair's_order": {"agree": 1, "disagree": 0}, "mean_difference": 0.065, "mean_absolute_difference_as_percent_of_the_mean_size": 3.1, "mean_absolute_difference_in_changes_between_members_as_percent_of_their_mean_size": 12.5}, "CCSD(T) on a cluster against r²SCAN+rVV10": {"on_each_member's_sign": {"agree": 2, "disagree": 0}, "on_each_pair's_order": {"agree": 1, "disagree": 0}, "mean_difference": 0.13, "mean_absolute_difference_as_percent_of_the_mean_size": 6.2, "mean_absolute_difference_in_changes_between_members_as_percent_of_their_mean_size": 0.0}, "RPBE against r²SCAN+rVV10": {"on_each_member's_sign": {"agree": 2, "disagree": 0}, "on_each_pair's_order": {"agree": 1, "disagree": 0}, "mean_difference": -0.47, "mean_absolute_difference_as_percent_of_the_mean_size": 22.3, "mean_absolute_difference_in_changes_between_members_as_percent_of_their_mean_size": 25.0}}}, {"quantity": "the reaction energy, in eV", "methods_and_checks": ["Plane-wave PAW DFT on slabs in the DFT code, with no zero-point terms. A learned potential proposed the structures, r²SCAN+rVV10 converged them, and any other method is a single point on those. This sort of step hasn't been checked against measurements. Where 17 of our saddles' energies from the gas were set against experiments, mostly for small molecules on silicon and metals, r²SCAN+rVV10 was off by 0.38 eV on average (70% of their mean size), and too low in 16. On the same structures the error was 0.30 eV (55%) in rev-vdW-DF2, 0.28 eV (51%) in RPBE. RPBE has no dispersion term, so can put a state that dispersion binds, as it does a large adsorbed molecule, far too high. The methods' agreement is therefore also counted without it. A value “on a cluster” is a hybrid's on the slab, corrected to the named method on a cluster that is cut from it, and so isn't independent of that hybrid's."], "members": [{"member": "at two bonded surface atoms (Ge–Si₂H₅ and Ge–H)", "r²SCAN+rVV10": 2.07, "CCSD(T) on a cluster": 2.2, "HSE06-D3(BJ)": 2.12, "rev-vdW-DF2": 1.81, "RPBE": 1.59, "ωB97M-V": 2.13}, {"member": "at two bonded surface atoms (Si–Si₂H₅ and Si–H)", "r²SCAN+rVV10": 2.15, "CCSD(T) on a cluster": 2.28, "HSE06-D3(BJ)": 2.21, "rev-vdW-DF2": 1.92, "RPBE": 1.69, "ωB97M-V": 2.22}], "agreement": {"margin": 0.03, "all methods but CCSD(T) on a cluster and RPBE": {"on_each_member's_sign": {"agree": 2, "disagree": 0}, "on_each_pair's_order": {"agree": 1, "disagree": 0}}, "all methods": {"on_each_member's_sign": {"agree": 2, "disagree": 0}, "on_each_pair's_order": {"agree": 1, "disagree": 0}}, "HSE06-D3(BJ) against r²SCAN+rVV10": {"on_each_member's_sign": {"agree": 2, "disagree": 0}, "on_each_pair's_order": {"agree": 1, "disagree": 0}, "mean_difference": 0.055, "mean_absolute_difference_as_percent_of_the_mean_size": 2.6, "mean_absolute_difference_in_changes_between_members_as_percent_of_their_mean_size": 12.5}, "rev-vdW-DF2 against r²SCAN+rVV10": {"on_each_member's_sign": {"agree": 2, "disagree": 0}, "on_each_pair's_order": {"agree": 1, "disagree": 0}, "mean_difference": -0.245, "mean_absolute_difference_as_percent_of_the_mean_size": 11.6, "mean_absolute_difference_in_changes_between_members_as_percent_of_their_mean_size": 37.5}, "ωB97M-V against r²SCAN+rVV10": {"on_each_member's_sign": {"agree": 2, "disagree": 0}, "on_each_pair's_order": {"agree": 1, "disagree": 0}, "mean_difference": 0.065, "mean_absolute_difference_as_percent_of_the_mean_size": 3.1, "mean_absolute_difference_in_changes_between_members_as_percent_of_their_mean_size": 12.5}, "CCSD(T) on a cluster against r²SCAN+rVV10": {"on_each_member's_sign": {"agree": 2, "disagree": 0}, "on_each_pair's_order": {"agree": 1, "disagree": 0}, "mean_difference": 0.13, "mean_absolute_difference_as_percent_of_the_mean_size": 6.2, "mean_absolute_difference_in_changes_between_members_as_percent_of_their_mean_size": 0.0}, "RPBE against r²SCAN+rVV10": {"on_each_member's_sign": {"agree": 2, "disagree": 0}, "on_each_pair's_order": {"agree": 1, "disagree": 0}, "mean_difference": -0.47, "mean_absolute_difference_as_percent_of_the_mean_size": 22.3, "mean_absolute_difference_in_changes_between_members_as_percent_of_their_mean_size": 25.0}}}]}